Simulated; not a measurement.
{"material": "amorphous ZrTiO₄", "nominal_atomic_percent": {"O": 66.67, "Ti": 16.67, "Zr": 16.67}, "how_its_cells_were_made": "The learned potential PET-MAD-S 1.6 cooled 6 melts of about 102 atoms (starting temperature 3600 to 3900 K) at 79 to 85 K/ps, with its pressure corrected to DFT's, to 45% of their starting temperature, and then to 300 K in a few ps. VASP, in r²SCAN+rVV10 without spin, then relaxed each glass's atoms and volume at 0 K. Springs kept the hot anions from pairing. So fast a quench leaves more disorder than a real glass has, and the composition may really crystallise or unmix.", "cell": "Number 1 of 6. One cell's values scatter about the glass's.", "atoms_in_the_cell": {"O": 68, "Ti": 17, "Zr": 17}, "structure": {"method": "A learned potential's quench, last relaxed in r²SCAN+rVV10 by our DFT code.", "cubic_cell_side_angstrom": 10.626, "positions_angstrom": {"O": [[4.87, 0.95, 6.37], [9.68, 9.37, 4.82], [0.38, 0.63, 1.6], [3.91, 10.35, 10.37], [1.93, 0.22, 3.41], [2.35, 2.43, 2.17], [3.55, 4.61, 0.79], [0.64, 8.26, 6.64], [7.49, 7.24, 2.53], [6.37, 9.72, 8.08], [4.48, 4.76, 8.31], [6.29, 9.93, 2.96], [5.2, 2.86, 1.86], [8.47, 7.82, 7.32], [6.41, 4.71, 3.07], [8.72, 0.41, 3.17], [6.88, 6.95, 9.29], [1.63, 7.2, 9.03], [4.32, 7.24, 3.75], [6.48, 2.02, 4.09], [1.89, 6.24, 4.71], [3.37, 9.6, 8.19], [8.5, 2.03, 5.64], [0.76, 4.44, 1.45], [3.73, 9.5, 4.92], [8.9, 0.39, 10.13], [4.06, 6.78, 9.63], [5.91, 6.73, 5.95], [6.14, 0.87, 10.37], [9.59, 7.99, 10.14], [4.03, 10.63, 2.39], [2.24, 1.75, 10.47], [2.67, 4.65, 6.63], [7.25, 9.02, 0.65], [1.77, 4.39, 9.34], [10.6, 3.51, 6.64], [1.13, 9.85, 9.6], [2.38, 6.76, 2.05], [9.68, 5.6, 8.86], [6.61, 3.84, 10.05], [6.34, 2.03, 8.13], [0.08, 1.37, 4.44], [1.41, 0.08, 6.88], [1.18, 3.92, 4.02], [8.56, 5.24, 1.29], [3.88, 1.98, 4.3], [7.86, 4.8, 5.4], [2.05, 2.28, 5.84], [1.21, 8.63, 4.04], [9.2, 3.61, 3.28], [6.94, 9.8, 5.31], [3.4, 1.81, 8.15], [4.38, 8.19, 1.24], [8.68, 2.82, 8.1], [6.0, 5.8, 0.73], [9.74, 9.01, 2.22], [3.3, 7.08, 6.9], [1.97, 9.28, 1.25], [0.51, 1.77, 8.44], [3.82, 4.76, 3.56], [8.5, 7.23, 4.84], [9.76, 3.02, 10.41], [10.46, 6.03, 6.26], [5.1, 3.82, 5.74], [7.02, 4.99, 7.74], [9.08, 0.02, 7.33], [7.89, 2.61, 1.38], [10.32, 6.29, 3.36]], "Ti": [[7.74, 9.53, 6.96], [5.05, 3.34, 3.61], [1.84, 2.05, 3.99], [9.59, 3.77, 1.42], [2.2, 3.59, 0.48], [2.34, 0.66, 1.38], [7.51, 6.31, 6.51], [10.54, 7.59, 5.03], [3.77, 2.49, 6.41], [1.33, 5.6, 3.01], [6.56, 3.9, 1.26], [1.89, 0.66, 8.64], [0.08, 10.26, 3.4], [2.98, 5.78, 8.44], [8.33, 2.01, 3.82], [1.06, 4.69, 5.74], [5.81, 5.49, 9.37]], "Zr": [[5.21, 0.23, 4.45], [7.15, 3.23, 6.72], [3.02, 8.77, 3.01], [10.34, 1.37, 6.55], [2.92, 8.52, 10.13], [8.27, 5.62, 3.54], [4.1, 5.9, 5.4], [10.32, 7.34, 8.33], [7.83, 7.2, 0.39], [4.4, 6.17, 1.97], [7.81, 1.98, 9.79], [8.0, 8.99, 3.53], [2.53, 8.98, 6.48], [10.15, 9.85, 0.34], [10.45, 3.81, 8.68], [5.05, 0.49, 8.59], [5.57, 10.02, 1.04]]}}, "density": {"method": "The volume that VASP's r²SCAN+rVV10 gave after the learned potential's quench.", "known_error": "It was 4% from the measured density (root mean square) in 45 oxide glasses and dense films.", "g_per_cm3": 4.78}, "thermal_conductivity": {"method": "Calculated by the harmonic theory of Allen and Feldman, in r²SCAN+rVV10 without spin, by our plane-wave PAW DFT code. That relaxed the cell's atoms again at its volume, to 0.003 eV/Å, and found its force constants by perturbation theory, at 500 eV and Γ. They were interpolated to 4×4×4 wavevectors, with the long-ranged forces of the Born charges. A mode's diffusivity sums its couplings to the others by the heat flux, and we gave that sum's delta function a Gaussian's standard deviation of 1.2 meV, which is four spacings of the lower half of the modes. The modes have Bose–Einstein statistics, and the structure is frozen at every temperature. Anharmonicity, the long free paths of sound waves, any electrons' heat and a film's interfaces are left out.", "known_error": "It usually reads low, and it failed its check on films. For about 55 bulk oxide glasses at room temperature, it gave a median 0.8 of the measured value, and 0.65 to 1.1 for eight in ten. About a quarter of those were measured as diffusivities, which we multiplied by our own heat capacities. For 19 oxide and nitride films the median was 0.8 too, but that range was 0.5 to 1.6, and it predicted the changes between one laboratory's films no better than assuming none. In–Zn and In–Ga–Zn oxides read 0.45 to 0.75, and no oxide of Hf or Zr could be checked. Other temperatures are nearly unchecked, and the cold values can be much lower still, as Si₃N₄'s was at 100 K.", "at_300_k_w_per_m_k": 1.07, "along_x_y_and_z_at_300_k_w_per_m_k": [1.07, 1.05, 1.08], "by_temperature_w_per_m_k": {"100 K": 0.506, "150 K": 0.722, "200 K": 0.878, "250 K": 0.989, "300 K": 1.07, "400 K": 1.17, "500 K": 1.22, "600 K": 1.26}}, "dielectric_response": {"method": "Perturbation theory in r²SCAN+rVV10 by our DFT code, on a shifted 2×2×2 mesh, with the ions' part from the harmonic modes at Γ. One soft mode can dominate that part in a cell.", "known_error": "These weren't themselves checked against measurements. In 356 oxide cells both constants were a median 2% above those of a method in VASP, whose static constant erred by about 25% against measured oxides. That one was 1.6 to 1.8 times too high for five of nine films with much La or Zr, and only 0.4 to 0.6 of the four highest measured constants, those of Nb₂O₅, SrTa₂O₆, LaLuO₃ and a bismuth borate.", "electronic_dielectric_constant": 5.11, "static_dielectric_constant": 24.0, "mean_born_charges_e": {"O": -2.57, "Ti": 4.85, "Zr": 5.43}}, "run_times": ["r²SCAN+rVV10 relaxation, perturbation theory with a field and Allen–Feldman sums in our DFT code (102 atoms): 530 s on 16 vCPUs (AMD EPYC)."]}